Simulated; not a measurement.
{"formula": "V5Se4", "space_group": "C2/m", "property": "vacancy", "of": {"defect": "Se vacancy", "site": ["Se", "4i", 0.2628, 0, 0.1903], "charge": 0}, "method": {"name": "r²SCAN supercell, relaxed in a fixed cell", "program": "dft", "known_error": "In 25 pure metals the vacancy's energy was 0.3 eV from the measured one on average and up to 1.1 eV off; no alloy or metallic compound was checked, and of magnetic compounds only two oxides, whose O vacancies were 0.3 and 0.9 eV too high."}, "notes": ["It is in an antiferromagnetic supercell of 54 atoms that repeats every 9.8 Å.", "In the compound the chemical potential of Se is at most its element's, and wherever it is lower, the vacancy costs less by as much.", "An element's sites are numbered in the order in which the structure lists them.", "The remaining notes are on the crystal's structure and ground state.", "r²SCAN can give a metal moments that are too large, or that the real one lacks, and can choose the wrong order.", "r²SCAN's large moments on V made several metals' volumes over 5% too large in our tests."], "caution": "The crystal's structure or ground state is in some doubt; see the notes after the results.", "values": {"formation_energy_with_its_atom_put_in_its_element_eV": 3.98, "the_same_with_no_atom_moved_eV": 4.05, "element_as": "trigonal Se (space group P3_121)", "change_of_net_moment_muB": 0.1}, "structure": {"cell": {"a": 12.832, "b": 3.817, "c": 9.035, "beta": 131.63}, "sites": [["V", "2a", 0, 0, 0], ["V", "4i", 0.3078, 0, 0.6912], ["V", "4i", 0.4053, 0, 0.0727], ["Se", "4i", 0.0652, 0, 0.339], ["Se", "4i", 0.2628, 0, 0.1903]], "relaxed_in": "r²SCAN", "starting_structure": "a calculated one from the Materials Project"}, "ground_state": {"method": "r²SCAN", "program": "dft", "energy_above_hull_meV_per_atom": 63, "magnetic_order": "antiferromagnetic"}, "notes_on_the_results": {"notes": ["Of the sites that DFT relaxed, the cheapest is Se2.", "Relaxing moves the nearest atoms: 6 V by 0.03 Å inwards on average.", "A learned potential (PET-OMat) gave DFT its first guesses, and found no other low minimum by pushing the atoms around this vacancy. Also relaxed: Se1, 0.10 eV higher (its largest move is V's 0.08 Å).", "The remaining notes are on the crystal's structure and ground state.", "The crystal's relaxation began in space group I4/m with 9 atoms in the primitive cell, and didn't keep that symmetry.", "The ground state's bands, in r²SCAN, touch or overlap only slightly, and that functional can close a real gap."]}, "run_times": {"this_property": ["The learned potential PET-OMat, relaxations of a supercell with a vacancy (53 atoms, 2 defect positions): 69 s on 16 vCPUs (AMD EPYC).", "r²SCAN relaxation in a fixed cell, 3 runs (18 k-points, spin-polarised): from 2.1 min (54 atoms, 4 steps) to 2.5 min (53 atoms, 5 steps) on 16 vCPUs (AMD EPYC), summing to 7.1 min.", "r²SCAN single point, 4 runs (spin-polarised): from 10 s (18 atoms, 54 k-points) to 1.7 min (53 atoms, 18 k-points) on 16 vCPUs (AMD EPYC), summing to 4.7 min.", "r²SCAN single point, 2 runs (53 atoms, 150 k-points, spin-polarised): 5.0 to 5.2 min each on 32 vCPUs (AMD EPYC).", "Together these used 8.9 vCPU-hours.", "Its runs, timed or not, include those on the perfect crystal, but not any shared ones behind its element's energy."]}}